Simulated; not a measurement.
{"property": "charge levels of a point defect", "host": "wurtzite ZnO", "formula": "ZnO", "space_group": "P6_3mc", "defect": "an interstitial H", "symbol": "H_i", "method": "The defects' values and the gaps are calculated by DFT, and not measured. The main ones are the hybrid HSE06's, with PBE0's and r²SCAN's beside them where those were obtained. The program is the DFT code, a plane-wave PAW code, at 420 eV, with one mean-value k-point in each supercell. In every functional the cell is held at r²SCAN's lattice, and the host's sites and the distances between them are r²SCAN's. At each charge r²SCAN relaxed many starts in the small cell (sites, bonds made or broken, spins and random moves), and the best of those in the main cell. HSE06 then relaxed the best few at the charges that might be stable, with further starts where a carrier might settle on one atom. PBE0, whose gap is wider, relaxed HSE06's lowest states again. Charged cells have Kumagai and Oba's correction (Phys. Rev. B 89, 195205), by our own code, with the static permittivity. Band edges are the perfect crystal's in the same functional, a hybrid's from a coarse mesh plus r²SCAN's change to a fine one, and they aren't shifted to the measured gap. As a check of the size, r²SCAN's lowest structures were relaxed again in the large cell. There is no spin–orbit coupling, dispersion term or vibrational energy. Each run's spin is collinear and fixed. Open shells with no net spin were tried only on dangling bonds in a covalent crystal, or where some moments had turned over by themselves. Holes on separate anions were mostly tried only with parallel spins, so their net spin is undecided.", "known_error": "Against 60 measured levels of pairs, most of them in Si and none a deep one in an oxide, this method's HSE06 missed by 0.09 eV on average and by at most 0.42, so close levels or spins may be in the wrong order, and 14 of the 60 came out metastable or at or beyond a band's edge. Against 18 measured binding energies HSE06 missed by 0.21 eV on average and by at most 0.74, nearly always binding too strongly. Other functionals' values weren't checked against measurements. Levels in wide-gap oxides and nitrides are probably less sure, since they move with the share of exact exchange. The large cell moved about 95% of r²SCAN's levels and bindings by 0.09 eV or less, though it tends to move a layered host's further. Searching 61 defects again, with three times the random moves, found a lower state in HSE06 for 5 of them, by 0.2 to 0.5 eV, and at 7 of 183 stable charges.", "definitions": "Each charge has the lowest sites, shape and spin that were found for it, so a level may join states on unlike sites. Levels are thermodynamic. Stable charges, structures and unlabelled values are HSE06's. A level at or just beyond an edge is of a localised state, and may lie inside the real gap, above all where HSE06's is too narrow. Another functional's values are for the same charges, from its own valence band, and may lie outside its own gap. They're left out where no such state was obtained in it, or its lowest isn't counted. A state isn't counted if a carrier has over 30% of its weight spread on the far half of the atoms, so shallow, hydrogen-like levels are missing, and such a donor or acceptor shows as charged across the gap. Nor is one in which the host breaks down at an extreme charge, by joining its anions with more holes than the parts bring or by further atoms leaving their sites, though most that have a milder charge's shape do count, as do most pairs with v_O at +2. Such states weren't searched in full. A state's energy is its cell's less the perfect cell's, with its electrons exchanged at the valence band's top and no reservoir for its atoms. Its nearest atoms are in Å from its middle. An atom's moment is the spin in its share of the cell, which can be a neighbour's dangling bond's. A small v is a vacancy.", "notes_with_values_in_HSE06_unless_they_name_another_method": [], "band_gap_eV": {"HSE06": 2.53, "PBE0": 3.21, "r2SCAN": 1.24}, "stable_charges_in_HSE06": [1], "charge_transition_levels": [], "states": [{"method": "HSE06", "charge": 1, "stable_for_fermi_levels_eV": [0.0, 2.53], "net_spin_μB": 0, "structure": "One H lies between the sites, with 1 O at 0.96 Å. Of the host's other atoms, these have drawn together: O–Zn from 3.23 to 2.24 Å. Of the host's other atoms, these have drawn apart: Zn–O from 1.98 to 3.05 Å.", "energy_eV": {"HSE06": -17.519}, "of_which_Kumagai_Oba_correction_eV": 0.182, "nearest_atoms": ["H 0.00 0.00 0.00", "O 0.00 -0.02 0.96", "Zn -0.01 -0.03 -2.10", "Zn 1.72 0.97 1.46", "Zn -1.72 0.97 1.45", "Zn 0.00 -2.01 1.44", "O 1.64 0.93 -1.92", "O -1.65 0.93 -1.93", "O 0.00 -1.93 -1.93"], "next_state_found": {"method": "HSE06", "higher_by_eV": {"HSE06": 0.14}, "net_spin_μB": 0, "structure": "One H lies between the sites, with 1 O at 0.97 Å."}}], "search": {"charges_tried": [-1, 0, 1], "r2SCAN_relaxations_in_the_small_cell": 208, "r2SCAN_relaxations_in_the_main_cell": 8, "HSE06_relaxations": 3}, "host_crystal": {"lattice": "relaxed in r²SCAN", "primitive_cell_Å": ["3.2351 0.0000 0.0000", "-1.6176 2.8017 0.0000", "0.0000 0.0000 5.2112"], "atoms_Å": ["Zn 0.0000 1.8678 5.2096", "Zn 1.6176 0.9339 2.6040", "O 0.0000 1.8678 1.9767", "O 1.6176 0.9339 4.5823"], "static_permittivity_in_r2SCAN_xx_yy_zz": [8.8, 8.8, 9.7], "supercells": {"small": {"atoms": 72, "nearest_image_Å": 10}, "main": {"atoms": 140, "nearest_image_Å": 12.4, "matrix": [[2, 4, -1], [1, -3, -1], [-4, -3, -1]], "k_point": [0.23, -0.23, 0.25]}, "large": {"atoms": 280, "nearest_image_Å": 16}}}, "run_times": ["search of many r²SCAN relaxations, four at a time, in the small cell, 3 runs (73 atoms): 706 to 993 s each on 16 vCPUs (AMD EPYC).", "r²SCAN relaxation, in the main cell, 9 runs: 40 to 143 s each on 8 vCPUs (AMD EPYC).", "HSE06 band edges, in the primitive cell (4 atoms): 8 s on 32 vCPUs (AMD EPYC).", "r²SCAN band edges, in the primitive cell, 2 runs (4 atoms): 5 to 10 s each on 32 vCPUs (AMD EPYC).", "HSE06 relaxation, in the main cell, 4 runs: 5 to 6 s each on one H100.", "r²SCAN relaxation, in the large cell: 57 s on 32 vCPUs (AMD EPYC).", "r²SCAN relaxation, in the large cell: 6 s on one H100.", "PBE0 relaxation, in the main cell, 2 runs: 5 to 6 s each on one H100.", "PBE0 band edges, in the primitive cell (4 atoms): 7 s on 32 vCPUs (AMD EPYC)."]}